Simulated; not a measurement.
{"property": "binding energies and charge levels of a defect pair", "host": "wurtzite ZnO", "formula": "ZnO", "space_group": "P6_3mc", "defect": "Ag on a site of Zn next to F on a site of O", "symbol": "Ag_Zn–F_O", "method": "The defects' values and the gaps are calculated by DFT, and not measured. The main ones are the hybrid HSE06's, with PBE0's and r²SCAN's beside them where those were obtained. The program is the DFT code, a plane-wave PAW code, at 420 eV, with one mean-value k-point in each supercell. In every functional the cell is held at r²SCAN's lattice, and the host's sites and the distances between them are r²SCAN's. At each charge r²SCAN relaxed many starts in the small cell (sites, bonds made or broken, spins and random moves), and the best of those in the main cell. HSE06 then relaxed the best few at the charges that might be stable, with further starts where a carrier might settle on one atom. PBE0, whose gap is wider, relaxed HSE06's lowest states again. Charged cells have Kumagai and Oba's correction (Phys. Rev. B 89, 195205), by our own code, with the static permittivity. Band edges are the perfect crystal's in the same functional, a hybrid's from a coarse mesh plus r²SCAN's change to a fine one, and they aren't shifted to the measured gap. As a check of the size, r²SCAN's lowest structures were relaxed again in the large cell. There is no spin–orbit coupling, dispersion term or vibrational energy. Each run's spin is collinear and fixed. Open shells with no net spin were tried only on dangling bonds in a covalent crystal, or where some moments had turned over by themselves. Holes on separate anions were mostly tried only with parallel spins, so their net spin is undecided.", "known_error": "Against 60 measured levels of pairs, most of them in Si and none a deep one in an oxide, this method's HSE06 missed by 0.09 eV on average and by at most 0.42, so close levels or spins may be in the wrong order, and 14 of the 60 came out metastable or at or beyond a band's edge. Against 18 measured binding energies HSE06 missed by 0.21 eV on average and by at most 0.74, nearly always binding too strongly. Other functionals' values weren't checked against measurements. Levels in wide-gap oxides and nitrides are probably less sure, since they move with the share of exact exchange. The large cell moved about 95% of r²SCAN's levels and bindings by 0.09 eV or less, though it tends to move a layered host's further. Searching 61 defects again, with three times the random moves, found a lower state in HSE06 for 5 of them, by 0.2 to 0.5 eV, and at 7 of 183 stable charges.", "definitions": "The two parts are nearest neighbours of their kinds of site, and an interstitial lies beside its partner or on an atom beside it. A binding energy is the separate parts' energy less the pair's, so it's positive where they attract. At a fixed charge the parts share it in the cheapest way that their counted states allow, which may leave a hole (h⁺) or an electron (e⁻) to the crystal. At a given Fermi level each has its own stable charge, and electrons come and go at that level. A neutral defect is the lowest of its neutral state and its charged ones with their carriers given to the crystal, at the band's edge or self-trapped. Each charge has the lowest sites, shape and spin that were found for it, so a level may join states on unlike sites. Levels are thermodynamic. Stable charges, structures and unlabelled values are HSE06's. A level at or just beyond an edge is of a localised state, and may lie inside the real gap, above all where HSE06's is too narrow. Another functional's values are for the same charges, from its own valence band, and may lie outside its own gap. They're left out where no such state was obtained in it, or its lowest isn't counted. A state isn't counted if a carrier has over 30% of its weight spread on the far half of the atoms, so shallow, hydrogen-like levels are missing, and such a donor or acceptor shows as charged across the gap. Nor is one in which the host breaks down at an extreme charge, by joining its anions with more holes than the parts bring or by further atoms leaving their sites, though most that have a milder charge's shape do count, as do most pairs with v_O at +2. Such states weren't searched in full. A state's energy is its cell's less the perfect cell's, with its electrons exchanged at the valence band's top and no reservoir for its atoms. Its nearest atoms are in Å from its middle. An atom's moment is the spin in its share of the cell, which can be a neighbour's dangling bond's. A small v is a vacancy.", "notes_with_values_in_HSE06_unless_they_name_another_method": [], "band_gap_eV": {"HSE06": 2.53, "PBE0": 3.21, "r2SCAN": 1.24}, "binding_energies": {"at_fixed_charge": [{"reaction": "Ag_Zn(0) + F_O(+1) → Ag_Zn–F_O(+1)", "binding_eV": {"HSE06": 0.52, "PBE0": 0.51, "r2SCAN": 0.49, "r2SCAN_in_the_large_cell": 0.47}}, {"reaction": "Ag_Zn(-1) + F_O(+1) → Ag_Zn–F_O(0)", "binding_eV": {"HSE06": 0.91, "PBE0": 0.91, "r2SCAN": 0.88, "r2SCAN_in_the_large_cell": 0.87}}], "by_fermi_level_in_HSE06": [{"fermi_level": "the valence band's top", "reaction": "Ag_Zn(+1) + F_O(+1) + e⁻ → Ag_Zn–F_O(+1)", "binding_eV": {"HSE06": 0.24}}, {"fermi_level": "mid-gap", "reaction": "Ag_Zn(-1) + F_O(+1) → Ag_Zn–F_O(0)", "binding_eV": {"HSE06": 0.91}}, {"fermi_level": "the conduction band's bottom", "reaction": "Ag_Zn(-1) + F_O(+1) → Ag_Zn–F_O(0)", "binding_eV": {"HSE06": 0.91}}], "between_neutral_defects_in_HSE06": {"binding_eV": {"HSE06": 2.3}, "with_their_carriers_in_the_crystal": ["F_O(+1)"]}, "further_apart_in_r2SCAN": {"charge": 0, "about": "Some pairings beyond nearest neighbours, on the nearest pair's kinds of site, each relaxed once at its spin, with no search. A negative energy means that it's bound more strongly.", "pairings": [{"sites_apart_Å": 3.23, "energy_above_the_nearest_pair_eV": {"r2SCAN": 0.54}}, {"sites_apart_Å": 3.79, "energy_above_the_nearest_pair_eV": {"r2SCAN": 0.54}}, {"sites_apart_Å": 3.79, "energy_above_the_nearest_pair_eV": {"r2SCAN": 0.55}}, {"sites_apart_Å": 4.57, "energy_above_the_nearest_pair_eV": {"r2SCAN": 0.49}}, {"sites_apart_Å": 4.57, "energy_above_the_nearest_pair_eV": {"r2SCAN": 0.5}}]}}, "stable_charges_in_HSE06": [1, 0], "charge_transition_levels": [{"transition": "(+1/0)", "above_valence_band_eV": {"HSE06": 0.75, "PBE0": 1.1, "r2SCAN": 0.1, "r2SCAN_in_the_large_cell": 0.1}, "below_conduction_band_in_HSE06_eV": 1.78}], "parts_alone": {"Ag_Zn": {"stable_charges_in_HSE06": [1, 0, -1], "charge_transition_levels": [{"transition": "(+1/0)", "above_valence_band_eV": {"HSE06": 0.28, "PBE0": 0.62, "r2SCAN": -0.09, "r2SCAN_in_the_large_cell": -0.07}, "below_conduction_band_in_HSE06_eV": 2.25}, {"transition": "(0/-1)", "above_valence_band_eV": {"HSE06": 1.14, "PBE0": 1.5, "r2SCAN": 0.49, "r2SCAN_in_the_large_cell": 0.5}, "below_conduction_band_in_HSE06_eV": 1.39}]}, "F_O": {"stable_charges_in_HSE06": [1], "charge_transition_levels": []}}, "states": [{"method": "HSE06", "charge": 2, "stable_for_fermi_levels_eV": null, "net_spin_μB": 2, "structure": "One Ag lies on a 4-fold site of Zn, with 3 O at 2.05 to 2.06 Å and 1 F at 2.38 Å. One F lies on a 4-fold site of O, with 3 Zn at 2.11 to 2.15 Å and 1 Ag at 2.38 Å. Those two atoms are 2.38 Å apart. Its largest moments, in μB, are 0.56 on Ag, 0.40 on O, 0.40 on O and 0.38 on O.", "energy_eV": {"HSE06": -4513.611}, "of_which_Kumagai_Oba_correction_eV": 0.888}, {"method": "HSE06", "charge": 1, "stable_for_fermi_levels_eV": [0.0, 0.75], "net_spin_μB": 1, "structure": "One Ag lies 0.44 Å from a 4-fold site of Zn, with 3 O at 2.05 to 2.14 Å and 1 F at 2.58 Å. One F lies on a 4-fold site of O, with 3 Zn at 2.08 to 2.11 Å and 1 Ag at 2.58 Å. Those two atoms are 2.58 Å apart. Its largest moments, in μB, are 0.43 on Ag, 0.23 on O, 0.14 on O and 0.14 on O.", "energy_eV": {"HSE06": -4514.021}, "of_which_Kumagai_Oba_correction_eV": 0.266, "nearest_atoms": ["Ag -1.09 0.63 0.29", "F 1.09 -0.63 -0.29", "O -0.64 2.57 -0.24", "O -2.54 -0.72 -0.24", "Zn 0.90 -2.57 0.46", "Zn 2.67 0.51 0.46", "Zn 0.90 -0.53 -2.39", "O -0.76 0.44 2.39"], "next_state_found": {"method": "HSE06", "higher_by_eV": {"HSE06": 0.05}, "net_spin_μB": 1, "structure": "One Ag lies 0.42 Å from a 4-fold site of Zn, with 3 O at 2.06 to 2.12 Å and 1 F at 2.58 Å. One F lies on a 4-fold site of O, with 3 Zn at 2.08 to 2.11 Å and 1 Ag at 2.58 Å. Those two atoms are 2.58 Å apart. Its largest moments, in μB, are 0.41 on Ag, 0.25 on O, 0.14 on O and 0.13 on O."}}, {"method": "HSE06", "charge": 0, "stable_for_fermi_levels_eV": [0.75, 2.53], "net_spin_μB": 0, "structure": "One Ag lies on a 4-fold site of Zn, with 3 O at 2.22 to 2.23 Å and 1 F at 2.55 Å. One F lies 0.35 Å from a 4-fold site of O, with 3 Zn at 2.07 to 2.09 Å and 1 Ag at 2.55 Å. Those two atoms are 2.55 Å apart.", "energy_eV": {"HSE06": -4513.274}, "of_which_Kumagai_Oba_correction_eV": 0, "nearest_atoms": ["Ag -1.03 0.60 0.44", "F 1.03 -0.60 -0.44", "Zn 0.76 -2.49 0.36", "Zn 2.52 0.59 0.36", "Zn 0.75 -0.44 -2.51", "O -0.84 0.49 2.65", "O -2.70 -0.59 -0.43", "O -0.84 2.64 -0.43"], "next_state_found": {"method": "HSE06", "higher_by_eV": {"HSE06": 0.07}, "net_spin_μB": 0, "structure": "One Ag lies on a 4-fold site of Zn, with 3 O at 2.22 to 2.24 Å and 1 F at 2.51 Å. One F lies 0.39 Å from a 4-fold site of O, with 3 Zn at 2.08 to 2.09 Å and 1 Ag at 2.51 Å. Those two atoms are 2.51 Å apart."}}], "search": {"charges_tried": [-2, -1, 0, 1, 2, 3], "r2SCAN_relaxations_in_the_small_cell": 286, "r2SCAN_relaxations_in_the_main_cell": 29, "HSE06_relaxations": 15}, "host_crystal": {"lattice": "relaxed in r²SCAN", "primitive_cell_Å": ["3.2351 0.0000 0.0000", "-1.6176 2.8017 0.0000", "0.0000 0.0000 5.2112"], "atoms_Å": ["Zn 0.0000 1.8678 5.2096", "Zn 1.6176 0.9339 2.6040", "O 0.0000 1.8678 1.9767", "O 1.6176 0.9339 4.5823"], "static_permittivity_in_r2SCAN_xx_yy_zz": [8.8, 8.8, 9.7], "supercells": {"small": {"atoms": 72, "nearest_image_Å": 10}, "main": {"atoms": 140, "nearest_image_Å": 12.4, "matrix": [[2, 4, -1], [1, -3, -1], [-4, -3, -1]], "k_point": [0.23, -0.23, 0.25]}, "large": {"atoms": 280, "nearest_image_Å": 16}}}, "run_times": ["search of many r²SCAN relaxations, four at a time, in the small cell, 9 runs (72 atoms): 336 to 1,455 s each on 16 vCPUs (AMD EPYC).", "r²SCAN relaxation, in the main cell, 35 runs: 40 to 269 s each on 8 vCPUs (AMD EPYC).", "HSE06 band edges, in the primitive cell (4 atoms): 8 s on 32 vCPUs (AMD EPYC).", "r²SCAN band edges, in the primitive cell, 2 runs (4 atoms): 5 to 10 s each on 32 vCPUs (AMD EPYC).", "HSE06 relaxation, in the main cell, 16 runs: 5 to 30 s each on one H100.", "r²SCAN relaxation, in the large cell: 57 s on 32 vCPUs (AMD EPYC).", "r²SCAN relaxation, in the large cell, 2 runs: 5 to 8 s each on one H100.", "PBE0 relaxation, in the main cell, 3 runs: 5 to 9 s each on one H100.", "PBE0 band edges, in the primitive cell (4 atoms): 7 s on 32 vCPUs (AMD EPYC)."]}